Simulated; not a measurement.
{"formula": "Ti4Ta2WMo2", "space_group": "P-1", "property": "Bader charges", "method": {"name": "r²SCAN, with Bader's analysis of the density", "program": "our DFT code", "known_error": "In our tests on over 100 crystals, our DFT code's and VASP's mean charges of an element differed by 0.01 e in the median, and by about 0.3 e at most, in perchlorates, where our DFT code's match a calculation with all the electrons."}, "notes": ["A Bader charge is not an oxidation state: in a salt it's usually smaller, and in an alloy it also counts how the atoms share the space.", "Our own script averages the atoms' charges, and gives any maximum of the density on a bond between two like atoms of a non-metal or metalloid to those atoms.", "Electrons between the atoms, as in an electride, count as an atom's unless the density has a maximum there.", "The values leave out spin–orbit coupling."], "structure": {"cell": {"a": 5.313, "b": 5.312, "c": 5.321, "alpha": 93.69, "beta": 93.84, "gamma": 93.47}, "sites": [["Ti", "2i", 0.2397, 0.5649, 0.9066], ["Ti", "2i", 0.435, 0.094, 0.7629], ["Ta", "2i", 0.0987, 0.7634, 0.4339], ["W", "1a", 0, 0, 0], ["Mo", "2i", 0.3293, 0.3321, 0.3326]], "relaxed_in": "r²SCAN", "starting_structure": "a calculated one from the Alexandria database"}, "values": {"mean_charges_e": {"Ti": 1.01, "Ta": -0.05, "W": -1.53, "Mo": -1.21}, "mean_basin_volumes_Å3": {"Ti": 11.4, "Ta": 18.5, "W": 23.7, "Mo": 21.5}}, "ground_state": {"method": "r²SCAN", "program": "our DFT code", "energy_above_hull_meV_per_atom": 43, "magnetic_order": "none"}, "run_times": {"this_property": ["Our DFT code, r²SCAN single point with Bader charges (9 atoms, 640 k-points): 35 s on 16 vCPUs (AMD EPYC)."]}}